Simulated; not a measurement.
{"formula": "NbRhSb", "space_group": "F-43m", "property": "phonon-limited electrical resistivity", "method": {"name": "An attempt at harmonic phonons and their coupling to the electrons by linear response in r²SCAN, without spin–orbit coupling", "program": "dft", "known_error": "In our tests, several metals that have been made had an imaginary phonon in PBEsol, and of the 48 that didn't, three had one in r²SCAN."}, "notes": ["The run wasn't on the structure given, but on the one to which it relaxes again in r²SCAN without moments.", "The remaining notes are on the crystal's structure and ground state.", "r²SCAN can give a metal moments that are too large, or that the real one lacks, and can choose the wrong order."], "caution": "The crystal's structure or ground state is in some doubt; see the notes after the results.", "structure": {"cell": {"a": 6.191}, "sites": [["Nb", "4a", 0, 0, 0], ["Rh", "4c", 0.25, 0.25, 0.25], ["Sb", "4b", 0.5, 0.5, 0.5]], "relaxed_in": "r²SCAN", "starting_structure": "a calculated one from the Materials Project"}, "values": {"resistivity_300K_microohm_cm": null}, "ground_state": {"method": "r²SCAN", "program": "dft", "energy_above_hull_meV_per_atom": 160, "magnetic_order": "ferromagnetic"}, "notes_on_the_results": {"notes": ["No value is given. The ground state has moments, which a run in PBEsol didn't keep, and this calculation is of the crystal without them.", "In r²SCAN it has an imaginary harmonic phonon, of 1.5i meV at q = (0.67, 0.67, 0) in the reciprocal axes of the cell that is given, which is small enough to be an error of the meshes or the functional. In that phonon, Rh has 66% of the atoms' mean square displacement and Sb 33%. Of the mean square motion between Rh and its nearest neighbours (Sb and Nb), 15% is along the bonds and the rest across them. There were 2 runs, in which the phonons' mesh, the k-points and the Fermi surface's mesh stood for supercells of the following widths. At 13, 39 and 96 Å, a calculated phonon was imaginary, at 1.4i meV. At 13, 52 and 96 Å, a calculated phonon was imaginary, at 1.5i meV.", "The remaining notes are on the crystal's structure and ground state.", "Learned potentials relaxed some other structures of this formula and put them higher, and DFT didn't calculate them, so one may still be lower."]}, "run_times": {"this_property": ["r²SCAN single point (3 atoms, 6×6×6 k-mesh): 4 s on 4 vCPUs (AMD EPYC).", "r²SCAN relaxation, 2 runs (3 atoms): 8 s (9×9×9 k-mesh, 4 steps) and 10 s (15×15×15 k-mesh, 2 steps) on 4 vCPUs (AMD EPYC).", "r²SCAN DFPT electron–phonon coupling with its ground state, Boltzmann resistivity and Eliashberg equations, completed despite an imaginary phonon, 2 runs (3 atoms, 3×3×3 q-mesh, 22×22×22 fine k- and q-mesh): 4.2 min (9×9×9 k-mesh) and 4.8 min (12×12×12 k-mesh) on 16 vCPUs (AMD EPYC).", "Together these used 2.4 vCPU-hours."]}}